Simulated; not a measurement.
{"formula": "Cu2HgSnTe2S2", "space_group": "Fmm2", "property": "orbital make-up of the electronic states", "method": {"name": "r²SCAN+rVV10, with Löwdin's projections of the states", "program": "our DFT code", "known_error": "In our tests on 61 crystals, our DFT code and VASP agreed within 0.05 eV on a centre and 1 point on a share nine times in ten, but another choice of orbitals often changes a share by 10 to 60% of itself, and typically moves a centre by 0.1 eV, or by 0.3 for an early metal's d and 0.7 for a metal's p."}, "notes": ["Our DFT code projects the states on free atoms' orbitals, made orthogonal by Löwdin's method, and our own script averages over energy, so counts and shares are approximate.", "A shell's centre is the mean energy of the middle 80% of its filled states, over all its element's atoms, and its marks are the means around their 10% and 90% points. Its count includes its share of the bonds, so a formally empty shell has one too.", "Energies are from the Fermi level, and states are counted down to −12 eV, or −17 for Hg 5d, Sn 5s, Sn 5p, Te 5s, Te 5p and S 3p. A shell may have gaps between its marks, so its centre is a mean and needn't be a level. Weight in a distant band can pull a mark far out, and the centre too.", "Densities of states are of both spins, and are converged to about 5%, except beside narrow peaks and in dips. Those at the Fermi level are averaged over about 0.1 eV, so beside a steep edge they take in its tail.", "The rest of the states lies in shells that aren't named, such as most elements' outer s, or in no orbital, as between the atoms. Most metals' empty p shells aren't projected on, so their neighbours' counts and shares take in part of that weight.", "These states are calculated without spin–orbit coupling, which would split Hg 5d, Sn 5p and Te 5p.", "The remaining notes are on the crystal's structure and ground state.", "r²SCAN+rVV10 puts Cu's and Ag's filled d levels too high, so such a compound's gap is typically 0.6 to 1.1 eV too narrow, and can close."], "values": {"filled_shells": {"Cu 3d": {"electrons_per_atom": 9.8, "centre_eV": -2.26, "lower_mark_eV": -3.8, "upper_mark_eV": -1.1}, "Hg 5d": {"electrons_per_atom": 10.0, "centre_eV": -7.42, "lower_mark_eV": -7.8, "upper_mark_eV": -6.3}, "Sn 5s": {"electrons_per_atom": 1.4, "centre_eV": -8.62, "lower_mark_eV": -13.8, "upper_mark_eV": -4.3}, "Sn 5p": {"electrons_per_atom": 2.1, "centre_eV": null, "lower_mark_eV": null, "upper_mark_eV": -1.7}, "Te 5s": {"electrons_per_atom": 1.8, "centre_eV": -11.75, "lower_mark_eV": -12.3, "upper_mark_eV": -6.7}, "Te 5p": {"electrons_per_atom": 4.6, "centre_eV": -3.16, "lower_mark_eV": -6.2, "upper_mark_eV": -0.7}, "S 3p": {"electrons_per_atom": 4.8, "centre_eV": -4.14, "lower_mark_eV": -6.7, "upper_mark_eV": -1.3}}, "states_at_the_fermi_level_per_eV_per_atom": 0.037, "mean_states_per_eV_per_atom_in_ranges_from_the_fermi_level": {"−1.5 to 0 eV": 0.64, "−0.3 to 0 eV": 0.19, "0 to 0.3 eV": 0.02, "0 to 1.5 eV": 0.18}, "shares_at_the_fermi_level_percent": {"Te 5p": 46, "Cu 3d": 28, "S 3p": 14, "Sn 5s": 3, "Sn 5p": 2, "Hg 5d": 1, "the rest": 7}, "states_at_the_fermi_level_per_eV_per_atom_of_its_element": {"Cu 3d": 0.041, "Hg 5d": 0.003, "Sn 5s": 0.008, "Sn 5p": 0.005, "Te 5s": 0.0, "Te 5p": 0.067, "S 3p": 0.021}}, "structure": {"cell": {"a": 8.352, "b": 8.325, "c": 11.6}, "sites": [["Cu", "8b", 0.25, 0.25, 0], ["Hg", "4a", 0, 0, 0.2145], ["Sn", "4a", 0, 0, 0.7156], ["Te", "8d", 0.2477, 0, 0.8709], ["S", "8c", 0, 0.2385, 0.5868]], "relaxed_in": "r²SCAN+rVV10", "starting_structure": "a calculated one from the Open Quantum Materials Database"}, "ground_state": {"method": "r²SCAN+rVV10", "program": "our DFT code", "energy_above_hull_meV_per_atom": 78, "magnetic_order": "none"}, "notes_on_the_results": {"notes": ["Part of Sn 5p lies far down, among the s bands, which pull its lower mark down to −13.1 eV, and can pull its centre too, which comes out at −5.57 eV, so neither is given as a value.", "Within 1.5 eV of the Fermi level the density of states, per eV and atom and averaged over about 0.1 eV, is highest (1.13) at −1.45 eV. It stays above half of that from −2.48 to −0.48 eV, which reaches beyond those 1.5 eV. Within 1.5 eV of the Fermi level it is lowest (0.018) at +0.15 eV."]}, "run_times": {"this_property": ["Our DFT code, r²SCAN+rVV10 single point with density of states (8 atoms, 7×7×7 k-mesh, 13×13×13 k-mesh for the density of states): 37 s on 16 vCPUs (AMD EPYC)."]}}